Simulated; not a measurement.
{"formula": "NdTe2Se", "space_group": "Cmcm", "property": "orbital make-up of the electronic states", "method": {"name": "r²SCAN+rVV10, with Löwdin's projections of the states", "program": "our DFT code", "known_error": "In our tests on 61 crystals, our DFT code and VASP agreed within 0.05 eV on a centre and 1 point on a share nine times in ten, but another choice of orbitals often changes a share by 10 to 60% of itself, and typically moves a centre by 0.1 eV, or by 0.3 for an early metal's d and 0.7 for a metal's p."}, "notes": ["Our DFT code projects the states on free atoms' orbitals, made orthogonal by Löwdin's method, and our own script averages over energy, so counts and shares are approximate.", "A shell's centre is the mean energy of the middle 80% of its filled states, over all its element's atoms, and its marks are the means around their 10% and 90% points. Its count includes its share of the bonds, so a formally empty shell has one too.", "Energies are from the Fermi level, and states are counted down to −17 eV. A shell may have gaps between its marks, so its centre is a mean and needn't be a level. Weight in a distant band can pull a mark far out, and the centre too.", "Densities of states are of both spins, and are converged to about 5%, except beside narrow peaks and in dips. Those at the Fermi level are averaged over about 0.1 eV, so beside a steep edge they take in its tail.", "The rest of the states lies in shells that aren't named, such as most elements' outer s, or in no orbital, as between the atoms. Most metals' empty p shells aren't projected on, so their neighbours' counts and shares take in part of that weight.", "The d shell of Nd is wide enough to take in part of the neighbours' states, so its weight in the filled states and at the Fermi level can be too high.", "These states are calculated without spin–orbit coupling, which would split Se 4p and Te 5p.", "The remaining notes are on the crystal's structure and ground state.", "Nd is calculated as trivalent, with its 4f electrons held in the core, so their moment and levels are left out. Its PAW file is pslibrary's, regenerated with an added f projector that was set by agreement with VASP.", "The ground state's values with spin–orbit coupling are our DFT code's without it, plus the changes that VASP finds in r²SCAN, since our DFT code can't add it with our PAW files that hold 4f electrons in the core."], "caution": "The crystal's structure or ground state is in some doubt; see the notes after the results.", "structure": {"cell": {"a": 4.235, "b": 25.397, "c": 4.321}, "sites": [["Nd", "4c", 0, 0.1777, 0.25], ["Te", "4c", 0, 0.5738, 0.25], ["Te", "4c", 0, 0.9261, 0.25], ["Se", "4c", 0, 0.2953, 0.25]], "relaxed_in": "r²SCAN+rVV10", "starting_structure": "a calculated one from the Materials Project"}, "values": {"filled_shells": {"Nd 5d": {"electrons_per_atom": 1.9, "centre_eV": null, "lower_mark_eV": null, "upper_mark_eV": -1.3}, "Te 5s": {"electrons_per_atom": 1.9, "centre_eV": -11.46, "lower_mark_eV": -13.4, "upper_mark_eV": -6.1}, "Te 5p": {"electrons_per_atom": 4.1, "centre_eV": -3.2, "lower_mark_eV": null, "upper_mark_eV": -1.0}, "Se 4p": {"electrons_per_atom": 4.7, "centre_eV": -2.74, "lower_mark_eV": -4.1, "upper_mark_eV": -1.4}}, "states_at_the_fermi_level_per_eV_per_atom": 0.16, "mean_states_per_eV_per_atom_in_ranges_from_the_fermi_level": {"−1.5 to 0 eV": 0.43, "−0.3 to 0 eV": 0.17, "0 to 0.3 eV": 0.16, "0 to 1.5 eV": 0.18}, "shares_at_the_fermi_level_percent": {"Te 5p": 80, "Te 5s": 8, "Nd 5d": 4, "Se 4p": 4, "the rest": 4}, "states_at_the_fermi_level_per_eV_per_atom_of_its_element": {"Nd 5d": 0.026, "Te 5s": 0.025, "Te 5p": 0.25, "Se 4p": 0.024}}, "ground_state": {"method": "r²SCAN+rVV10", "program": "our DFT code", "energy_above_hull_meV_per_atom": 5, "magnetic_order_without_4f_moments": "none"}, "notes_on_the_results": {"notes": ["Part of Nd 5d lies far down, among the s bands, which pull its lower mark down to −10.4 eV, and can pull its centre too, which comes out at −3.33 eV, so neither is given as a value.", "Part of Te 5p lies far down, among the s bands, which pull its lower mark down to −6.8 eV, so that isn't given as a value.", "Within 1.5 eV of the Fermi level the density of states, per eV and atom and averaged over about 0.1 eV, is highest (0.84) at −1.40 eV. Within 1.5 eV of the Fermi level it is lowest (0.16) at the Fermi level.", "The remaining notes are on the crystal's structure and ground state.", "The crystal lies 5 meV per atom above another structure of this formula, one from the Materials Project in space group Cmcm too, with much the same sites.", "The lower structure of this formula is probably the crystal itself, calculated on other k-points, so the energy above the hull may be only their error."]}, "run_times": {"this_property": ["Our DFT code, r²SCAN+rVV10 single point with density of states (8 atoms, 648 k-points, 3,840-point k-mesh for the density of states): 56 s on 16 vCPUs (AMD EPYC)."]}}